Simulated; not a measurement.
{"formula": "CaMgCo2F8", "space_group": "Cmmm", "property": "altermagnetism and spin splitting", "method": {"name": "r²SCAN+U (U = 2.3 eV on Co)", "program": "dft", "known_error": "Its classing of a given order agreed with a second analysis for all 137 antiferromagnets in our tests, so it is as sure as the calculated order and structure."}, "notes": ["These values belong to the calculated collinear order, which may well not be the real one, and another order would have others.", "In the calculated order, spins are parallel out to 3.12 Å, and opposed in all of the Co–Co pairs at 3.39 Å and in half at 4.78 Å. The real crystal's pattern can be another.", "The remaining notes are on the crystal's structure and ground state.", "In our tests on five chlorides and bromides, the gap in r²SCAN with a U was up to 1.5 eV too narrow. We have tested no fluoride, whose gap may be several eV too narrow.", "r²SCAN+U can choose the wrong magnetic order, or give one to a crystal that really has none."], "structure": {"cell": {"a": 6.7, "b": 6.831, "c": 6.514}, "sites": [["Ca", "2a", 0, 0, 0], ["Mg", "2d", 0, 0, 0.5], ["Co", "4l", 0, 0.5, 0.2604], ["F", "4i", 0, 0.3216, 0], ["F", "4j", 0, 0.2992, 0.5], ["F", "8o", 0.2, 0, 0.2747]], "relaxed_in": "r²SCAN+U (U = 2.3 eV on Co)", "starting_structure": "a calculated one from the Alexandria database"}, "values": {"is_altermagnet": false, "largest_spin_moment_within_a_sphere_μB": 2.64}, "ground_state": {"method": "r²SCAN+U", "program": "dft", "energy_above_hull_meV_per_atom": 39, "magnetic_order": "antiferromagnetic"}, "notes_on_the_results": {"notes": ["It isn't an altermagnet, since a translation takes one spin's atoms to the other's, which makes the two spins' bands the same at every k-point. None of the orders that were searched is one."]}}